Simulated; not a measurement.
{"formula": "Ba3Ru2O9", "space_group": "R-3c", "property": "surface energy and work function", "of": {"face": "(1 1 -2 0)", "termination": "Ba3O2, with O at 0.17 Å beneath it as cut"}, "method": {"name": "r²SCAN on a slab", "program": "dft", "known_error": "In our r²SCAN tests on four faces of Fe and Ni, work functions were 0.25 to 1.0 eV too low, and Fe's mean surface energy matched measurement; other magnets' are untested."}, "notes": ["The slab was started in the crystal's magnetic order, and no other was tried at the face.", "The surface stress is rough: in our test on one face of a metal, it went from 0.8 to 1.9 N/m with the mesh and the thickness.", "The moments are sizes, for each element's outermost atoms, however deep those lie. Each is within a sphere whose radius is about 0.4 of its atom's shortest bond, so a change in that bond at the face changes the value by that alone.", "The cut breaks 29.9 Ba–O (2.84 to 2.97 Å) bonds per nm², for the two new faces together.", "The slab is bare and stoichiometric. A learned potential (PET-OMat) chose its cut and starting positions, from which r²SCAN relaxed it. A reconstruction may have been missed, and no other thickness was tried.", "The remaining notes are on the crystal's structure and ground state.", "Without a U, r²SCAN can turn an insulating oxide or halide with moments into a metal.", "r²SCAN can give a metal moments that are too large, or that the real one lacks, and can choose the wrong order."], "caution": "The crystal's structure or ground state is in some doubt; see the notes after the results.", "values": {"surface_energy_J_per_m2": 0.62, "work_function_eV": 3.24, "tensile_surface_stress_averaged_over_directions_N_per_m": 0.6, "outer_atoms_move_out_from_slab_middle_A": {"O": -0.01, "Ba": -0.27}, "moment_within_spheres_of_topmost_atoms_μB": {"Ru": 0.87}, "their_moment_within_spheres_in_the_crystal_μB": {"Ru": 0.94}}, "structure": {"cell": {"a": 10.013, "c": 13.894}, "sites": [["Ba", "18e", 0.3329, 0, 0.25], ["Ru", "12c", 0, 0, 0.1476], ["O", "18e", 0.853, 0, 0.25], ["O", "36f", 0.0003, 0.1613, 0.4126]], "relaxed_in": "r²SCAN", "starting_structure": "a calculated one from the Alexandria database", "slab": {"atoms": 84, "thickness_A": 15.0, "surface_cell": {"a": 7.41, "b": 10.92, "gamma": 83.3}}}, "ground_state": {"method": "r²SCAN", "program": "dft", "energy_above_hull_meV_per_atom": 0, "magnetic_order": "ferromagnetic"}, "notes_on_the_results": {"notes": ["The remaining notes are on the crystal's structure and ground state.", "The Ru ions lie on a symmetry axis and, by a rough count from the net moment, may have their d level partly filled. Uniform strains that split it led to no clearly lower state, but no run started from a Jahn–Teller distortion that alternates from ion to ion. So r²SCAN could have missed a gap that needs such a distortion, or an order of the orbitals or charges.", "The ground state leaves out spin–orbit coupling, which is strong on Ru, and can change or remove the moments, and with them the order and any gap."]}, "run_times": {"this_property": ["The learned potential PET-OMat, first guess at the structure, which DFT may not use (28 atoms): 13 s on 4 vCPUs (AMD EPYC).", "The learned potential PET-OMat, screening and relaxations of candidate slabs, 4 runs: from 2.1 min (at most 96 atoms, 1 face) to 6.5 min (at most 168 atoms, 8 faces) on 16 vCPUs, summing to 16 min.", "r²SCAN relaxation in a fixed cell, 3 runs (spin-polarised, cell with vacuum): from 8 s (56 atoms, 25 k-points, 7 steps) to 13 s (84 atoms, 20 k-points, 9 steps) on one H100 GPU, summing to 29 s.", "r²SCAN single point, 2 runs (56 atoms, spin-polarised, cell with vacuum): 8 s (48 k-points) and 10 s (64 k-points) on one H100 GPU.", "r²SCAN single point, 2 runs (28 atoms, 576 k-points, spin-polarised): 5.2 to 5.3 min each on 4 vCPUs (Intel Xeon 6975P-C).", "r²SCAN single point, 2 runs (spin-polarised): 3.4 min (28 atoms, 520 k-points) and 8.0 min (84 atoms, 40 k-points, cell with vacuum) on 16 vCPUs.", "r²SCAN single point with band energies (56 atoms, 48 k-points, bands at 14 k-points, spin-polarised, cell with vacuum): 3.5 min on 16 vCPUs (AMD EPYC).", "Together these used 9.0 vCPU-hours and 46 s of an H100.", "These runs were for 3 cuts of its faces together."]}}